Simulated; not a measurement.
{"formula": "BaYAuSe3", "space_group": "P2_1/m", "property": "Bader charges", "method": {"name": "r²SCAN+rVV10, with Bader's analysis of the density", "program": "our DFT code", "known_error": "In our tests on over 100 crystals, our DFT code's and VASP's mean charges of an element differed by 0.01 e in the median, and by about 0.3 e at most, in perchlorates, where our DFT code's match a calculation with all the electrons."}, "notes": ["Sites are numbered by element in the order of the structure's list, and are given only where an element's atoms differ by 0.05 e or more.", "A Bader charge is not an oxidation state: in a salt it's usually smaller, and in an alloy it also counts how the atoms share the space.", "Our own script averages the atoms' charges, and gives any maximum of the density on a bond between two like atoms of a non-metal or metalloid to those atoms.", "The values leave out spin–orbit coupling."], "caution": "The crystal's structure or ground state is in some doubt; see the notes after the results.", "structure": {"cell": {"a": 8.549, "b": 4.199, "c": 9.481, "beta": 105.96}, "sites": [["Ba", "2e", 0.2069, 0.25, 0.2513], ["Y", "2e", 0.6803, 0.25, 0.1616], ["Au", "2e", 0.098, 0.25, 0.5895], ["Se", "2e", 0.0987, 0.25, 0.8684], ["Se", "2e", 0.5534, 0.25, 0.8479], ["Se", "2e", 0.7366, 0.25, 0.471]], "relaxed_in": "r²SCAN+rVV10", "starting_structure": "a calculated one from the Alexandria database"}, "values": {"mean_charges_e": {"Ba": 1.45, "Y": 1.96, "Au": -0.15, "Se": -1.09}, "charges_of_unlike_sites_e": {"Se1": -1.13, "Se2": -1.35, "Se3": -0.77}, "mean_basin_volumes_Å3": {"Ba": 26.7, "Y": 14.9, "Au": 22.6, "Se": 33.1}}, "ground_state": {"method": "r²SCAN+rVV10", "program": "our DFT code", "energy_above_hull_meV_per_atom": 32, "magnetic_order": "none"}, "notes_on_the_results": {"notes": ["The remaining notes are on the crystal's structure and ground state.", "Another structure of this formula, one built by analogy with a form of BaGdAuSe₃, in space group Cmcm, lies 16 meV per atom below the crystal.", "At its size, the gap in r²SCAN+rVV10 is typically 20 to 40% too narrow, by our tests, and can be under half the real one."]}, "run_times": {"this_property": ["Our DFT code, r²SCAN+rVV10 single point with Bader charges (12 atoms, 120 k-points): 13 s on 16 vCPUs (AMD EPYC)."]}}